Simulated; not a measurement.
{"subject": "Segregation of Cl to the coincidence interface of Ru(0001) with Si-terminated 3C-SiC(111)", "series": ["Guests at the coincidence interface of Ru(0001) with Si-terminated 3C-SiC(111), in which the guest changes", "Cl at the interfaces of Ru (hcp), in which the other material or the faces that meet changes"], "method": "Plane-wave PAW r²SCAN, at a cutoff of 450 eV, with no spin–orbit coupling, zero-point energy or entropy. The periodic cell has 156 sites and one guest for every 0.76 nm² of the interface, 9.4 Å from its images. Its size is fixed, and its second interface, whose atoms are held, is 14.8 Å away across the Ru. The learned potential PET-MAD proposed forms at the interface from 48 starts. r²SCAN relaxed 5 of those forms, mostly the likeliest to be lowest. The perfect crystal, in a cell of 96 sites, was searched likewise. The starts had the guest both on sites and in holes, and an atom that it replaces goes to the perfect crystal. A guest beside a vacancy wasn't tried, and a large one may lie lower there. Nor was it tried on the sites of the SiC or inside that, where it may lie lower. Relaxations ran to 0.015 eV/Å, looser than the program's default, on 6 k-points with a Gaussian smearing of 0.25 eV. Each energy is a single point on 31 k-points, at a smearing of 0.15 eV, with a search for lower electronic states, extrapolated to no smearing. In those the program solves a few k-points and interpolates to the rest, which isn't its default, and the search's trials take a coarser mesh. The other cells' meshes are about as dense. The other methods are such single points on r²SCAN's lowest structures, scaled to their own volume of Ru: PBEsol (390 eV, lengths × 0.9954) and RPBE (390 eV, lengths × 1.0116). Neighbours are an element's atoms up to 1.25 times as far as its nearest. A segregation energy is a form's energy less that of the guest's lowest form in the perfect crystal, so a negative one means that the interface binds it. Whether the guest would dissolve or precipitate isn't tested.", "known_errors": "In our tests on 6 cases at interfaces, twice the area moved the lowest segregation energy by 0.04 eV on average (8% of the mean size, and at most 0.11 eV), and the change in the work of separation by 0.07 eV on average (8% of the mean size, and at most 0.18 eV). Harder searches on other potentials found a form over 0.05 eV lower, in the bulk or at the interface, in none of 20 random cases, and on the faces in 4 of 20. None of those tests had a compound wire or SiO2. ", "lab_check": "Too few measurements could be compared to pass or fail our segregation energies at interfaces. Against the only one, a loosely measured enthalpy at Al's interface with Al₂O₃, r²SCAN bound the guest too weakly, by 57% of the measured size.", "clean_interface": {"method": "r²SCAN", "surface_cells_of_wire_and_partner": [4, 3], "angle_between_their_shortest_lattice_vectors_deg": 30.0, "wire_strain_percent": 0, "partner_principal_strains_percent": [1.4, 1.4], "wire_thickness_A": 14.8, "partner_thickness_A": 10.3, "wire_atoms_in_a_full_layer": 12, "wire_atoms_added_at_the_interface": 0, "wires_outer_layers": [{"atoms": 12, "spacing_from_the_partners_first_layer_A": 2.27}], "pairs_across_the_interface": {"Ru-C": {"shortest_A": 2.71}, "Ru-Si": {"shortest_A": 2.44, "within_3.08_A": {"pairs_per_nm2": 23.7, "mean_A": 2.65}}}, "work_of_separation_J_m2": 4.11, "work_of_parting_one_layer_within_the_wire_J_m2": 5.15, "found_by": "learned potentials' searches over translations and the number of the wire's atoms, with the lowest forms relaxed in r²SCAN. The orientation and termination were chosen, and the interface was kept sharp."}, "in_the_perfect_crystal": [{"form": "in place of Ru", "r²SCAN": {"site_without_the_guest": {"neighbours": "12 Ru at a mean 2.67 Å", "Voronoi_volume_A3": 13.5}, "guest_off_that_site_A": 0.53, "guest_to_neighbours_A": {"Ru": [2.31, 2.31, 2.31, 2.82, 2.82, 2.82, 2.82, 2.83, 2.83]}, "guest_Voronoi_volume_A3": 14.2, "largest_move_of_the_host_A": 0.08, "guest_Bader_charge_e": -0.48, "guest_Hirshfeld_moment_muB": 0.0}, "PBEsol": {"guest_Hirshfeld_moment_muB": 0.0}, "RPBE": {"guest_Hirshfeld_moment_muB": 0.0}}], "at_the_interface": [{"form": "in place of Ru, 0.7 Å from the plane", "such_places_per_nm2": 11.84, "r²SCAN": {"site_without_the_guest": {"neighbours": "1 Si at a mean 2.44 Å and 9 Ru at a mean 2.67 Å", "Voronoi_volume_A3": 14.2}, "guest_off_that_site_A": 0.76, "guest_to_neighbours_A": {"Si": [2.15], "Ru": [2.36, 2.52, 2.63, 2.89]}, "guest_Voronoi_volume_A3": 15.9, "largest_move_of_the_host_A": 0.34, "guest_Bader_charge_e": -0.75, "guest_Hirshfeld_moment_muB": 0.0, "segregation_energy_eV": -2.01}, "PBEsol": {"guest_Hirshfeld_moment_muB": 0.0}, "RPBE": {"guest_Hirshfeld_moment_muB": 0.0}}, {"form": "in place of Ru, 1.2 Å from the plane (the roomiest site)", "such_places_per_nm2": 3.95, "r²SCAN": {"site_without_the_guest": {"neighbours": "9 Ru at a mean 2.70 Å, 1 C at a mean 2.71 Å and 3 Si at a mean 2.86 Å", "Voronoi_volume_A3": 14.3}, "guest_off_that_site_A": 0.6, "guest_to_neighbours_A": {"Ru": [2.33, 2.38, 2.39, 2.48, 2.69], "Si": [2.94, 2.96, 3.36], "C": [2.97]}, "guest_Voronoi_volume_A3": 14.9, "largest_move_of_the_host_A": 0.15, "guest_Bader_charge_e": -0.5, "guest_Hirshfeld_moment_muB": 0.0, "segregation_energy_eV": -1.27}}, {"form": "in place of Ru, 2.5 Å from the plane", "such_places_per_nm2": 11.84, "r²SCAN": {"site_without_the_guest": {"neighbours": "12 Ru at a mean 2.66 Å", "Voronoi_volume_A3": 13.4}, "guest_off_that_site_A": 0.77, "guest_to_neighbours_A": {"Ru": [2.3, 2.33, 2.34, 2.52, 2.53, 2.84]}, "guest_Voronoi_volume_A3": 14.2, "largest_move_of_the_host_A": 0.46, "guest_Bader_charge_e": -0.52, "guest_Hirshfeld_moment_muB": 0.0, "segregation_energy_eV": -0.45}}, {"form": "in place of Ru, 3.2 Å from the plane (the tightest site)", "such_places_per_nm2": 3.95, "r²SCAN": {"site_without_the_guest": {"neighbours": "12 Ru at a mean 2.66 Å", "Voronoi_volume_A3": 13.2}, "guest_off_that_site_A": 0.55, "guest_to_neighbours_A": {"Ru": [2.29, 2.29, 2.29, 2.81, 2.81, 2.81, 2.84, 2.84, 2.84]}, "guest_Voronoi_volume_A3": 13.7, "largest_move_of_the_host_A": 0.1, "guest_Bader_charge_e": -0.5, "guest_Hirshfeld_moment_muB": 0.0, "segregation_energy_eV": -0.21}}], "lowest_form": {"segregation_energy_eV": {"r²SCAN": -2.01, "PBEsol": -1.68, "RPBE": -1.83}, "agreement": "The methods agree on the sign. In r²SCAN, PBEsol and RPBE the interface binds the guest. They span 0.33 eV, or 16% of the largest."}, "cohesion": {"method": "The cell is parted between its two materials by 13 Å of vacuum, with a dipole correction, and relaxed. The change in the work of separation is the guest's energy on the faces less that in its lowest form at the interface (Rice and Wang's measure), so a positive one strengthens it and a negative one embrittles it. This is ideal brittle parting, with no plasticity, and it matters only as far as the guest gathers there. r²SCAN relaxed 4 of the potential's forms on the faces. The two materials stay joined at the cell's second interface.", "lab_check": "This sort missed its lab check, of the sign of a guest's effect on adhesion. With the guest in the lowest form that counted on either face, r²SCAN (in some cases r²SCAN+rVV10) had the right sign in 12 of 13 cases where it lowers a measured adhesion, and in 6 of 11 where it raises one (3 of 11 before we found values on oxides' faces unsound, and stopped counting them). With the guest kept on the wire's face those were 9 of 13 and 9 of 11. Most of the measurements are loose, and a bare face can be far more reactive than a real one.", "doubts": ["Some of these results are doubtful; see the notes after them."], "with_the_guest_on_the_face_of_the_wire": {"form": "added, 1.9 Å beyond the outermost plane of the face of Ru", "r²SCAN": {"guest_to_neighbours_A": {"Ru": [2.49, 2.49, 2.49]}, "largest_move_of_the_host_A": 0.04, "guest_Bader_charge_e": -0.49, "guest_Hirshfeld_moment_muB": 0.0, "change_in_work_function_eV": -0.02, "segregation_energy_eV": -6.35}, "PBEsol": {"guest_Hirshfeld_moment_muB": 0.0}, "RPBE": {"guest_Hirshfeld_moment_muB": 0.0}, "change_in_work_of_separation_eV_per_guest": {"r²SCAN": -4.34, "PBEsol": -4.43, "RPBE": -4.21}, "at_this_coverage": {"r²SCAN": {"J_m2": -0.91, "percent_of_the_clean_work": -22.3}}, "agreement": "The methods agree on the sign. In r²SCAN, PBEsol and RPBE it lowers the work of this parting, which isn't the easiest. They span 0.22 eV, or 5% of the largest."}, "with_the_guest_on_the_face_of_the_other_material": {"form": "added, 2.1 Å beyond the outermost plane of the face of SiC", "r²SCAN": {"guest_to_neighbours_A": {"Si": [2.07]}, "largest_move_of_the_host_A": 0.01, "guest_Bader_charge_e": -0.8, "guest_Hirshfeld_moment_muB": 0.08, "change_in_work_function_eV": 0.11, "segregation_energy_eV": -7.14}, "PBEsol": {"guest_Hirshfeld_moment_muB": 0.09}, "RPBE": {"guest_Hirshfeld_moment_muB": 0.07}, "change_in_work_of_separation_eV_per_guest": {"r²SCAN": -5.13, "PBEsol": -5.14, "RPBE": -5.14}, "at_this_coverage": {"r²SCAN": {"J_m2": -1.08, "percent_of_the_clean_work": -26.3}}, "agreement": "The methods agree on the sign. In r²SCAN, PBEsol and RPBE it lowers the work of separation of the interface. They span 0.01 eV, or 0% of the largest."}, "notes_on_the_results": {"doubts": ["In r²SCAN, PBEsol and RPBE, on the faces, the cell without the guest is magnetic, and the guest can change its moments."]}}, "structure": {"about": "The lowest form at the interface, relaxed in r²SCAN, in Å, from the guest outwards. The interface is normal to z.", "cell": [[8.113, 4.684, 0.0], [-8.113, 4.684, 0.0], [0.0, 0.0, 25.065]], "atoms": "Cl 0.00 0.00 0.00; Si 0.17 -0.21 2.13; Ru 1.21 -1.97 -0.51; Ru -1.63 -1.85 -0.52; Ru 2.51 0.57 -0.54; Ru -0.23 -1.04 -2.68; C -1.63 -0.23 2.51; C 1.09 1.34 2.51; Ru -2.98 0.58 -0.54; Ru 1.09 2.90 -0.53; Ru 1.10 1.31 -2.65; C 1.09 -1.80 2.41; Ru -1.58 1.30 -2.59; Ru -1.62 2.90 -0.42; Si -2.57 1.30 1.78; Si 0.25 2.91 1.78; Si -2.46 -1.81 1.78; Si 2.87 1.27 1.77; Ru 2.44 -1.04 -2.62; Si 0.15 -3.40 1.79; Si 2.95 -1.79 1.79; Ru -2.93 -1.04 -2.59; C -1.62 2.89 2.33; Ru -0.21 -4.13 -0.55; Ru 3.78 -1.82 -0.54; Ru 1.11 -3.40 -2.63; Ru -0.24 3.60 -2.59; C -1.62 -3.36 2.50; C 3.80 -0.23 2.49; Ru -1.59 -3.39 -2.63; Ru -4.28 -1.82 -0.45; Si -1.64 -0.24 4.38; Si 1.10 1.34 4.38; Ru -0.25 0.53 -4.72; Ru 3.82 1.31 -2.61; Si 1.10 -1.82 4.35; C -4.33 1.33 2.50; C -0.72 1.33 4.96; Ru 1.11 -1.83 -4.74; Ru -4.30 1.31 -2.63; C -4.32 -1.80 2.34; Ru 5.19 0.50 -0.55; Ru -1.59 -1.82 -4.73; C -0.70 -1.80 4.97; C 1.99 -0.25 4.97; Ru 2.46 0.52 -4.73; Si -1.61 2.88 4.29; Si -5.25 -0.19 1.78; Ru -2.94 0.52 -4.72; Ru 1.12 2.86 -4.73; Ru -5.62 0.45 -0.56; Si -1.62 -3.36 4.36; Ru -1.60 2.85 -4.72; Si 3.80 -0.24 4.35; Si 5.57 -0.18 1.78; Ru 5.18 -1.04 -2.60; C -3.43 -0.25 4.96; C 2.01 2.89 4.96; Si -4.32 1.32 4.36; Ru -5.63 -1.05 -2.63; Ru -0.25 -4.18 -4.72; C 1.99 -3.36 4.97; Ru 3.82 -1.82 -4.71; Si -4.32 -1.80 4.29; Ru -4.29 -1.82 -4.71; Ru -0.25 -1.04 -6.87; C 4.69 1.33 4.95; Ru 5.16 0.52 -4.72; Si -0.72 1.33 6.85; Ru 1.11 1.30 -6.86; C 4.71 -1.80 4.95; Si -0.70 -1.81 6.85; Si 1.99 -0.25 6.85; Ru -1.60 1.30 -6.86; Ru 2.46 -1.04 -6.85; Ru -5.65 0.52 -4.72; C -7.02 -0.23 2.49; C 0.19 -0.23 7.46; Ru -2.94 -1.04 -6.85; Si -3.42 -0.25 6.85; Si 2.01 2.88 6.85; Ru 1.11 -3.39 -6.86; Ru -0.24 3.64 -6.85; Ru -1.60 -3.39 -6.85; Si 1.99 -3.36 6.86; Ru 3.81 1.30 -6.86; C -2.52 1.30 7.46; C 0.21 2.88 7.46; C -2.49 -1.81 7.46; C 2.89 1.30 7.46; C 0.18 -3.38 7.46; Ru -4.30 1.30 -6.85; C 2.92 -1.81 7.46; Si -7.02 -0.24 4.35; Si 4.69 1.33 6.84; Si 4.71 -1.80 6.84; Ru 5.16 -1.04 -6.86; C 7.40 -0.25 4.95; Ru -5.65 -1.04 -6.86; Ru -0.25 0.52 -8.98; C -5.22 -0.23 7.46; Ru 1.11 -1.82 -8.99; Ru -1.60 -1.82 -9.00; C 5.59 -0.23 7.46; Ru 2.46 0.53 -9.00; Si 0.20 -0.26 9.36; Ru -2.95 0.53 -9.00; Ru 1.10 2.86 -9.00; Ru -1.60 2.87 -8.99; Si -2.50 1.32 9.36; Si 0.19 2.88 9.36; Si -2.52 -1.81 9.36; Si 2.91 1.32 9.36; Ru -0.25 -4.16 -9.00; Ru 3.81 -1.82 -9.00; Si 0.20 -3.36 9.36; Si 2.89 -1.81 9.36; C 1.10 -1.81 9.83; Si 7.40 -0.25 6.84; Ru -4.30 -1.82 -8.99; C -1.61 -0.25 10.01; C 1.10 1.31 10.04; C -1.61 2.87 9.83; Ru 5.16 0.52 -9.00; Ru -5.65 0.52 -9.00; C 3.80 -0.25 10.01; Si -5.21 -0.26 9.36; C -1.61 -3.37 10.04; C -4.31 -1.81 9.83; Si 5.61 -0.26 9.36; C -4.31 1.31 10.04; Ru -0.26 -1.03 -11.12; Ru 1.10 1.31 -11.12; Ru -1.60 1.30 -11.12; Ru 2.46 -1.03 -11.12; Ru -2.95 -1.03 -11.12; Ru 1.10 -3.39 -11.12; Ru -0.24 3.66 -11.12; Ru -1.60 -3.38 -11.11; Ru 3.81 1.30 -11.12; Ru -0.25 0.52 11.87; Ru -4.31 1.31 -11.11; Ru 1.10 -1.81 11.92; Ru -1.61 -1.81 11.87; Ru 2.46 0.53 11.87; C -7.01 -0.25 10.01; Ru -2.95 0.53 11.87; Ru 1.09 2.88 11.87; Ru 5.15 -1.03 -11.12; Ru -1.61 2.87 11.92; Ru -5.67 -1.03 -11.12; Ru -0.25 -4.15 11.87; Ru 3.80 -1.81 11.87; Ru -4.31 -1.81 11.92; Ru 5.15 0.52 11.87; Ru -5.66 0.52 11.87"}, "run_times": ["relaxations with the learned potential PET-MAD, which propose the guest's sites, 3 runs (96 to 156 atoms): 72 to 306 s each on 16 vCPUs (AMD EPYC, Intel Xeon).", "r²SCAN relaxation, 13 runs (96 to 157 atoms): 79 to 865 s each on 8 vCPUs (AMD EPYC, Intel Xeon).", "r²SCAN single point, with a search for lower electronic states, in the DFT code, 2 runs (96 atoms): 659 to 835 s each on 8 vCPUs (AMD EPYC).", "PBEsol stresses of the perfect crystal, for its lattice, in the DFT code (2 atoms): 13 s on 16 vCPUs (AMD EPYC).", "PBEsol single point, with a search for lower electronic states, in the DFT code, 2 runs (96 atoms): 377 to 493 s each on 8 vCPUs (AMD EPYC).", "RPBE stresses of the perfect crystal, for its lattice, in the DFT code (2 atoms): 13 s on 16 vCPUs (AMD EPYC).", "RPBE single point, with a search for lower electronic states, in the DFT code, 2 runs (96 atoms): 423 to 478 s each on 8 vCPUs (AMD EPYC).", "r²SCAN single point, with a search for lower electronic states, in the DFT code, 5 runs (156 atoms): 635 to 2,235 s each on 16 vCPUs (AMD EPYC, Intel Xeon).", "PBEsol single point, with a search for lower electronic states, in the DFT code, 2 runs (156 atoms): 613 to 1,276 s each on 16 vCPUs (Intel Xeon).", "RPBE single point, with a search for lower electronic states, in the DFT code, 2 runs (156 atoms): 522 to 530 s each on 16 vCPUs (AMD EPYC, Intel Xeon).", "r²SCAN relaxation (156 atoms): 30 s on one H200.", "r²SCAN relaxation, 3 runs (156 to 157 atoms): 741 to 908 s each on 16 vCPUs (AMD EPYC, Intel Xeon).", "r²SCAN relaxation, 2 runs (156 to 157 atoms): 33 to 34 s each on one H100.", "r²SCAN single point, with a search for lower electronic states, in the DFT code (156 atoms): 143 s on one H200.", "r²SCAN single point, with a search for lower electronic states, in the DFT code, 3 runs (156 to 157 atoms): 93 to 97 s each on one H100.", "PBEsol single point, with a search for lower electronic states, in the DFT code, 3 runs (156 to 157 atoms): 65 to 71 s each on one H100.", "PBEsol single point, with a search for lower electronic states, in the DFT code (156 atoms): 67 s on one H200.", "RPBE single point, with a search for lower electronic states, in the DFT code, 3 runs (156 to 157 atoms): 61 to 71 s each on one H100.", "RPBE single point, with a search for lower electronic states, in the DFT code (156 atoms): 71 s on one H200."]}